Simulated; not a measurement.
{"formula": "Sr2PdPt2", "space_group": "Immm", "property": "Bader charges", "method": {"name": "r²SCAN, with Bader's analysis of the density", "program": "our DFT code", "known_error": "In our tests on over 100 crystals, our DFT code's and VASP's mean charges of an element differed by 0.01 e in the median, and by about 0.3 e at most, in perchlorates, where our DFT code's match a calculation with all the electrons."}, "notes": ["A Bader charge is not an oxidation state: in a salt it's usually smaller, and in an alloy it also counts how the atoms share the space.", "Our own script averages the atoms' charges, and gives any maximum of the density on a bond between two like atoms of a non-metal or metalloid to those atoms.", "Electrons between the atoms, as in an electride, count as an atom's unless the density has a maximum there.", "The values leave out spin–orbit coupling."], "structure": {"cell": {"a": 4.636, "b": 5.494, "c": 9.086}, "sites": [["Sr", "4i", 0, 0, 0.3047], ["Pd", "2b", 0, 0.5, 0.5], ["Pt", "4g", 0, 0.2552, 0]], "relaxed_in": "r²SCAN", "starting_structure": "a calculated one from the Alexandria database"}, "values": {"mean_charges_e": {"Sr": 1.37, "Pd": -0.6, "Pt": -1.07}, "mean_basin_volumes_Å3": {"Sr": 18.6, "Pd": 24.8, "Pt": 26.8}}, "ground_state": {"method": "r²SCAN", "program": "our DFT code", "energy_above_hull_meV_per_atom": 15, "magnetic_order": "none"}, "run_times": {"this_property": ["Our DFT code, r²SCAN single point with Bader charges (5 atoms, 784 k-points): 20 s on 4 vCPUs (AMD EPYC)."]}}